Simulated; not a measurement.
{"formula": "Sc6SiTe3S2", "space_group": "C2/m", "property": "Bader charges", "method": {"name": "r²SCAN, with Bader's analysis of the density", "program": "our DFT code", "known_error": "In our tests on over 100 crystals, our DFT code's and VASP's mean charges of an element differed by 0.01 e in the median, and by about 0.3 e at most, in perchlorates, where our DFT code's match a calculation with all the electrons."}, "notes": ["A Bader charge is not an oxidation state: in a salt it's usually smaller, and in an alloy it also counts how the atoms share the space.", "Our own script averages the atoms' charges, and gives any maximum of the density on a bond between two like atoms of a non-metal or metalloid to those atoms.", "Electrons between the atoms, as in an electride, count as an atom's unless the density has a maximum there.", "The values leave out spin–orbit coupling."], "structure": {"cell": {"a": 6.769, "b": 11.721, "c": 7, "beta": 108.8}, "sites": [["Sc", "4i", 0.2613, 0, 0.7936], ["Sc", "8j", 0.2342, 0.1652, 0.2067], ["Si", "2a", 0, 0, 0], ["Te", "2d", 0, 0.5, 0.5], ["Te", "4h", 0, 0.1672, 0.5], ["S", "4g", 0, 0.3334, 0]], "relaxed_in": "r²SCAN", "starting_structure": "a calculated one from the Alexandria database"}, "values": {"mean_charges_e": {"Sc": 1.58, "Si": -2.18, "Te": -1.32, "S": -1.65}, "mean_basin_volumes_Å3": {"Sc": 11.8, "Si": 30.7, "Te": 36.1, "S": 26.6}}, "ground_state": {"method": "r²SCAN", "program": "our DFT code", "energy_above_hull_meV_per_atom": 22, "magnetic_order": "none"}, "run_times": {"this_property": ["Our DFT code, r²SCAN single point with Bader charges (12 atoms, 360 k-points): 17 s on 16 vCPUs (AMD EPYC)."]}}